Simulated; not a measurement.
{"formula": "Pd12CuAu3", "space_group": "P4/mmm", "property": "plasma frequency and Fermi velocity", "method": {"name": "r²SCAN", "program": "The DFT code and BoltzTraP2 26.3.1", "known_error": "In our tests on 28 metals, its plasma frequencies missed the measured ones by 13% in the median and were mostly too high, most of all in the magnets Fe and FeSn, at 1.7 and 2.6 times the measured."}, "notes": ["The sums over the Fermi surface are at 300 K, without spin–orbit coupling. The plasma frequency is Drude's, unscreened. All electrons are taken to have one mean free path λ, which isn't calculated. Correlations that make electrons heavier are left out.", "These are the figures of the magnetic order that is given, and can change much with that order."], "caution": "Some of these results are doubtful; see the notes after them.", "values": {"plasma_frequency_eV": 5.45, "rms_fermi_velocity_1e5_m_per_s": 4.2, "resistivity_times_mean_free_path_1e-16_ohm_m2": 8.9, "lowest_plasma_frequency_eV": 5.19, "highest_plasma_frequency_eV": 5.58, "resistivity_times_mean_free_path_along_best_axis_1e-16_ohm_m2": 8.51, "resistivity_times_mean_free_path_along_worst_axis_1e-16_ohm_m2": 9.79, "spin_polarisation_of_current_percent": 10}, "structure": {"cell": {"a": 3.937, "c": 15.696}, "sites": [["Pd", "1a", 0, 0, 0], ["Pd", "1b", 0, 0, 0.5], ["Pd", "2g", 0, 0, 0.2445], ["Pd", "4i", 0, 0.5, 0.1171], ["Pd", "4i", 0, 0.5, 0.3724], ["Cu", "1c", 0.5, 0.5, 0], ["Au", "1d", 0.5, 0.5, 0.5], ["Au", "2h", 0.5, 0.5, 0.245]], "relaxed_in": "r²SCAN", "starting_structure": "a calculated one from the Alexandria database"}, "ground_state": {"method": "r²SCAN", "program": "dft", "energy_above_hull_meV_per_atom": 1, "magnetic_order": "ferromagnetic", "kind_of_order_is_decided_in_this_method": false}, "notes_on_the_results": {"notes": ["The plasma frequency is 5.58 eV in the ab plane and 5.19 along c, with a root mean square of 5.45.", "The resistivity times λ is 8.51 × 10⁻¹⁶ Ω m² in the ab plane and 9.79 along c, with a harmonic mean of 8.90.", "The mean plasma frequency is 4.04 eV for the majority spin and 3.66 eV for the minority spin, which add in squares. In these sums the two spins have 0.37 and 0.61 states per eV and atom, with root-mean-square velocities of 5.07 and 3.57 × 10⁵ m/s. With one relaxation time, the current's spin polarisation is 10%, in favour of the majority spin.", "These figures aren't quite converged: between the two densest k-meshes that were used, the lowest, the middle and the highest plasma frequency differ by 0.18, 0.17 and 0.17 eV, and their root mean square by 3%.", "A check of the slopes at some points suggests that the interpolation makes the plasma frequency about 4% too low.", "The remaining notes are on the crystal's structure and ground state.", "The magnetic order is undecided, since the lowest states are too close to rank with confidence. DFT often gives a metal weak moments that the real one lacks, so this one's may not be real."]}, "run_times": {"this_property": ["r²SCAN single point with band energies, 78 runs (16 atoms, 864 k-points, spin-polarised): from 62 s (bands at 98 k-points) to 3.3 min (bands at 229 k-points) on 16 vCPUs (Intel Xeon), summing to 2.4 h.", "BoltzTraP2, band interpolation and Boltzmann transport, 5 runs (16 atoms): from 12 s (38 bands, 44 irreducible k-points) to 37 s (39 bands, 1,377 irreducible k-points) on 4 vCPUs (AMD EPYC), summing to 1.9 min.", "BoltzTraP2, band interpolation and Boltzmann transport, 2 runs (16 atoms, 39 bands): 88 s (3,756 irreducible k-points) and 8.7 min (10,008 irreducible k-points) on 32 vCPUs (AMD EPYC).", "Together these used 45 vCPU-hours."]}}